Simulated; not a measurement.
{"material": "amorphous SiO₂/largely crystalline HfO₂ with an oxide layer of Pr, at 10.9×10¹⁴ cations/cm²", "family": "thinner and thicker dipole layers between amorphous silica and largely crystalline hafnia", "design": {"dopant": "Pr", "codopant": null, "share": 50, "cations": 12}, "added_cations_1e14_per_cm2": {"Pr": 10.88}, "method": "Learned potentials made this structure. NEP89 quenched the two films, and PET-MAD relaxed them, and then, with every mass set to 25 u, melted the middle of the stack at 5000 K, held it at 3200 K for 4.5 ps, cooled it to 1400 K in 9 ps and then to 100 K, and relaxed it. r²SCAN in our DFT code at 500 eV (PAW, Γ point, dipole correction) then relaxed it for up to 12 steps, towards 0.12 eV/Å. Atoms tagged 0 stayed where the potentials put them, and those tagged 2 moved as one body. The undoped stacks' and crystalline oxides' values were calculated beforehand in our DFT code, with the same PAW files. A threshold shift is the vacuum step of a blank, which is the same stack with a layer of HfO₂, less this stack's. The learned potential is poor for open 4f shells, so it melted La in place of Pr, and only the DFT relaxation tells the two apart. There Pr is trivalent, with its 4f electrons held in the core, so their levels are left out of the gap. The blank's layer has as many cations as this one. What HSE06 adds to the blank is taken from a blank with eight. No cell was tested for whether bonds still join the silica to the hafnia.", "check_against_measurements": "At this dose the method failed its check. With La, Al and Y, mean shifts from the blank were 0.37 V off, where predicting no shift gives 0.29, though the three came out in the measured order. From the stack with no layer, which wasn't the check's zero, they were 0.20 V off. The measured values were interpolated or scaled from other doses, and the other elements and quantities are unchecked at this one. No measured shift was compared for Pr.", "limits": "There is no silicon channel, gate metal or fixed charge, and the layer was put at the interface by hand. The potentials have no explicit long-range electrostatics. PET-MAD's energies favour large dipoles more than r²SCAN's do, so it probably exaggerates differences between layers. The slab's free faces can set its gap. The melt's height is fixed by an assumed volume for each oxide, which the added thickness mostly repeats.", "note": "This is one small glass. Its step scatters from glass to glass by 0.6 to 1.2 V, depending on the layer, so only the mean of many is a prediction. A state's shares are as our DFT code divides it among the atoms, and another division would give other shares.", "caution": "Some of these results are doubtful; see the notes after them.", "zero_of_the_shifts": "The blank only adds HfO₂ to HfO₂, which should shift nothing, yet its vacuum step lies 0.41 ± 0.05 V from that of the stack with no layer, for an unknown cause. So the zero of these shifts is unsure by about that much, and those from the blank were mostly more negative than the measured ones.", "threshold_shift_of_all_cells_V": {"mean": -0.858, "standard_error": 0.08, "cells": 127, "mean_from_the_stack_with_no_layer": -0.445}, "r2SCAN": {"vacuum_step_hafnia_less_silica_eV": -0.364, "slab_gap_eV": 4.032, "highest_filled_state_shares": {"O": 0.94, "Si": 0.0, "Hf": 0.01, "Pr": 0.05}, "lowest_empty_state_shares": {"O": 0.63, "Si": 0.11, "Hf": 0.03, "Pr": 0.23}, "threshold_shift_V": -1.293, "largest_force_left_eV_per_angstrom": 0.564, "dopants": {"Pr": {"effective_coordination_number": 5.53, "oxygen_bond_angstrom": 2.421, "share_of_its_oxygens_on_Si": 0.51, "share_of_its_oxygens_on_Hf": 0.31}}, "Si_O_Si_bridges": 41, "oxygens_on_one_Si": 14, "O_O_bonds": 0}, "structure_from_the_learned_potentials": {"cell_angstrom": [10.5, 10.5, 31.0], "elements": "O O O O O O O O Si O Si O O O Si O Si O O Si O Si O O Si Si Si O O O Si O O O Si O Si O O O Si O O O O O O O O Si Si Si Si O Si O O O O Si O O Si O Si O Si O O O Si Si Hf O O Hf Hf O O O O Hf O O O O O Hf O Hf O O O O Hf O O Hf O Hf O Hf O O O O O O Hf O O O O Hf Hf Hf O Hf O O Hf O O O Hf O Hf O O O Hf Hf O O Hf O Hf O O O Hf O Hf O Pr O Pr Pr Pr O Pr O O O O Pr O O O Pr O Pr Pr O O O Pr O Pr O O O O Pr", "tags": "001010101101101100101000000111100101010101101000101000101111001110101011212122221212212111121121211212122211222212112122112122122122112111121211111111111111111111111111111111", "positions_angstrom": [[5.346, 7.885, 5.587], [6.791, 5.822, 5.988], [3.186, 2.653, 12.725], [0.037, 2.566, 6.803], [5.983, 6.836, 11.783], [3.437, 4.273, 8.222], [7.982, 5.266, 12.589], [1.665, 0.792, 5.835], [3.415, 9.18, 11.322], [7.452, 1.05, 10.7], [1.586, 2.216, 6.597], [7.275, 5.062, 10.057], [10.2, 7.515, 11.009], [2.336, 8.826, 7.333], [8.448, 0.652, 9.472], [1.54, 3.227, 9.891], [7.77, 0.373, 6.436], [4.191, 5.452, 5.963], [10.109, 0.1, 18.34], [1.474, 7.513, 7.81], [0.202, 9.431, 15.878], [8.383, 5.905, 6.257], [7.542, 0.557, 8.031], [5.347, 9.317, 7.783], [9.937, 8.491, 6.047], [5.214, 8.133, 8.898], [2.143, 9.734, 5.972], [9.724, 1.695, 9.478], [3.704, 8.382, 12.684], [4.098, 8.459, 10.008], [9.498, 8.953, 11.402], [5.153, 6.782, 7.983], [8.458, 3.424, 8.122], [3.314, 5.453, 16.906], [2.932, 2.97, 9.037], [3.418, 0.294, 11.448], [5.375, 6.476, 6.386], [5.933, 9.613, 11.734], [8.534, 5.994, 7.882], [1.687, 7.032, 9.305], [9.028, 3.075, 6.624], [5.46, 4.493, 12.238], [10.32, 2.741, 11.83], [8.937, 9.77, 6.136], [1.821, 6.228, 11.783], [9.098, 7.178, 5.51], [3.725, 9.862, 5.531], [1.899, 6.135, 7.03], [9.152, 9.762, 10.023], [8.52, 4.809, 8.992], [6.632, 8.224, 11.28], [2.922, 4.879, 6.791], [5.168, 9.394, 6.155], [10.449, 7.977, 7.502], [6.677, 0.558, 12.059], [0.84, 8.941, 5.268], [6.648, 8.149, 9.673], [10.118, 9.655, 12.703], [8.086, 8.307, 11.976], [2.567, 2.69, 14.279], [6.382, 10.398, 5.722], [2.355, 1.893, 7.983], [1.304, 7.391, 10.806], [4.007, 2.473, 10.139], [4.01, 1.804, 11.633], [8.192, 1.866, 5.928], [9.976, 9.31, 17.347], [2.261, 3.598, 5.999], [9.817, 4.458, 9.943], [8.988, 4.465, 5.772], [10.481, 2.936, 10.243], [6.696, 5.288, 11.614], [3.955, 2.447, 25.307], [9.668, 5.86, 19.881], [2.666, 4.2, 25.677], [5.489, 7.756, 20.332], [1.29, 4.199, 24.207], [0.167, 9.45, 23.91], [7.947, 5.943, 23.716], [7.942, 9.444, 23.716], [1.722, 2.344, 19.964], [3.952, 9.447, 25.308], [6.854, 9.505, 20.068], [5.42, 5.948, 23.909], [5.106, 7.698, 25.728], [6.899, 4.219, 22.052], [2.693, 9.448, 23.724], [5.611, 4.253, 20.384], [1.501, 7.668, 22.047], [0.449, 4.194, 20.092], [4.02, 7.747, 21.834], [7.911, 7.696, 25.668], [6.807, 0.708, 22.066], [4.349, 2.55, 20.017], [1.289, 7.7, 24.209], [9.295, 7.894, 21.31], [2.661, 0.698, 25.679], [2.896, 9.481, 21.572], [1.727, 5.991, 20.057], [3.957, 5.947, 25.305], [1.383, 9.448, 20.118], [6.541, 4.199, 24.202], [4.438, 5.94, 20.119], [10.352, 7.7, 25.732], [5.108, 4.198, 25.73], [2.663, 7.7, 25.68], [8.432, 8.943, 16.898], [9.834, 6.487, 14.633], [9.2, 9.447, 25.3], [2.697, 5.951, 23.724], [0.17, 2.45, 23.911], [5.416, 9.45, 23.912], [1.575, 4.162, 21.93], [9.202, 2.449, 25.3], [5.498, 0.676, 20.148], [0.385, 0.804, 20.136], [5.103, 0.699, 25.732], [2.986, 2.451, 21.612], [7.91, 0.7, 25.665], [10.35, 0.699, 25.729], [0.476, 7.558, 20.206], [7.007, 5.963, 20.126], [7.913, 4.201, 25.678], [6.801, 7.716, 22.056], [6.533, 0.7, 24.2], [7.944, 2.457, 23.717], [8.011, 9.479, 21.66], [0.173, 5.951, 23.916], [10.355, 4.197, 25.731], [1.522, 0.735, 22.023], [1.287, 0.699, 24.207], [9.202, 5.947, 25.303], [1.072, 4.186, 18.122], [9.407, 4.181, 21.747], [6.536, 7.699, 24.199], [5.775, 4.092, 18.335], [3.019, 5.933, 21.633], [4.07, 0.697, 21.727], [4.122, 4.186, 21.899], [2.695, 2.446, 23.725], [8.329, 5.906, 21.598], [5.418, 2.45, 23.911], [8.301, 2.451, 21.607], [9.622, 2.543, 19.847], [4.61, 7.346, 16.501], [4.283, 9.443, 19.974], [2.159, 9.331, 14.462], [9.734, 1.494, 13.773], [1.073, 5.611, 16.277], [2.571, 7.09, 14.876], [8.553, 8.264, 14.609], [6.926, 2.424, 20.174], [5.828, 7.603, 18.337], [5.664, 1.026, 18.092], [4.035, 9.529, 15.684], [10.308, 5.054, 12.751], [1.532, 1.438, 14.361], [9.558, 3.615, 14.365], [9.331, 0.546, 21.416], [3.664, 5.959, 13.113], [1.966, 4.224, 14.316], [3.501, 3.468, 17.861], [7.982, 6.75, 18.047], [8.47, 4.784, 17.053], [1.818, 8.899, 11.078], [3.704, 2.489, 15.457], [5.46, 0.862, 15.85], [6.748, 6.861, 15.474], [7.784, 2.73, 17.987], [5.48, 1.615, 12.279], [7.539, 0.422, 13.398], [10.447, 7.931, 18.169], [7.192, 2.378, 15.789], [7.538, 4.565, 14.961]]}, "structure_after_r2SCAN": {"cell_angstrom": [10.5, 10.5, 31.0], "elements": "O O O O O O O O Si O Si O O O Si O Si O O Si O Si O O Si Si Si O O O Si O O O Si O Si O O O Si O O O O O O O O Si Si Si Si O Si O O O O Si O O Si O Si O Si O O O Si Si Hf O O Hf Hf O O O O Hf O O O O O Hf O Hf O O O O Hf O O Hf O Hf O Hf O O O O O O Hf O O O O Hf Hf Hf O Hf O O Hf O O O Hf O Hf O O O Hf Hf O O Hf O Hf O O O Hf O Hf O Pr O Pr Pr Pr O Pr O O O O Pr O O O Pr O Pr Pr O O O Pr O Pr O O O O Pr", "tags": "001010101101101100101000000111100101010101101000101000101111001110101011212122221212212111121121211212122211222212112122112122122122112111121211111111111111111111111111111111", "positions_angstrom": [[5.346, 7.885, 5.587], [6.791, 5.822, 5.988], [3.2, 2.713, 12.484], [0.037, 2.566, 6.803], [6.107, 6.879, 11.696], [3.437, 4.273, 8.222], [8.099, 5.266, 12.331], [1.665, 0.792, 5.835], [3.61, 9.163, 11.41], [7.562, 1.037, 10.673], [1.586, 2.216, 6.597], [7.208, 5.019, 9.95], [10.341, 7.617, 10.938], [2.336, 8.826, 7.333], [8.513, 0.673, 9.409], [1.562, 3.24, 9.907], [7.77, 0.373, 6.436], [4.191, 5.452, 5.963], [9.956, 1.176, 17.726], [1.474, 7.513, 7.81], [-0.028, 10.259, 15.391], [8.383, 5.905, 6.257], [7.542, 0.557, 8.031], [5.347, 9.317, 7.783], [9.937, 8.491, 6.047], [5.214, 8.133, 8.898], [2.143, 9.734, 5.972], [9.776, 1.729, 9.43], [3.92, 8.376, 12.757], [4.149, 8.443, 10.039], [9.618, 9.06, 11.232], [5.153, 6.782, 7.983], [8.458, 3.424, 8.122], [4.205, 5.698, 15.453], [2.932, 2.97, 9.037], [3.554, 0.281, 11.5], [5.375, 6.476, 6.386], [6.004, 9.645, 11.666], [8.534, 5.994, 7.882], [1.789, 7.136, 9.307], [9.028, 3.075, 6.624], [5.532, 4.564, 12.248], [10.271, 2.832, 11.813], [8.937, 9.77, 6.136], [1.946, 6.282, 11.759], [9.098, 7.178, 5.51], [3.725, 9.862, 5.531], [1.899, 6.135, 7.03], [9.257, 9.767, 9.808], [8.52, 4.809, 8.992], [6.729, 8.265, 11.186], [2.922, 4.879, 6.791], [5.168, 9.394, 6.155], [10.449, 7.977, 7.502], [6.743, 0.59, 12.002], [0.84, 8.941, 5.268], [6.694, 8.186, 9.586], [10.178, 9.891, 12.471], [8.198, 8.43, 11.814], [2.649, 2.878, 14.032], [6.382, 10.398, 5.722], [2.355, 1.893, 7.983], [1.459, 7.472, 10.83], [4.076, 2.405, 10.02], [4.099, 1.813, 11.536], [8.192, 1.866, 5.928], [9.727, 10.295, 16.874], [2.261, 3.598, 5.999], [9.842, 4.491, 9.906], [8.988, 4.465, 5.772], [10.493, 2.954, 10.238], [6.724, 5.309, 11.514], [4.11, 3.404, 24.68], [9.858, 6.766, 19.301], [2.822, 5.158, 25.05], [5.634, 8.725, 19.717], [1.445, 5.156, 23.58], [0.323, 10.407, 23.284], [8.103, 6.9, 23.09], [8.097, 10.402, 23.089], [1.882, 3.201, 19.412], [4.107, 10.404, 24.681], [7.014, 10.453, 19.438], [5.576, 6.906, 23.283], [5.261, 8.655, 25.102], [7.073, 5.165, 21.43], [2.849, 10.405, 23.098], [5.803, 5.204, 19.77], [1.646, 8.672, 21.429], [0.721, 5.14, 19.458], [4.161, 8.696, 21.202], [8.067, 8.653, 25.042], [6.936, 1.624, 21.453], [4.543, 3.505, 19.413], [1.444, 8.658, 23.582], [9.438, 8.809, 20.786], [2.816, 1.655, 25.052], [3.016, 10.425, 20.941], [1.884, 7.018, 19.441], [4.113, 6.904, 24.678], [1.499, 10.402, 19.432], [6.696, 5.156, 23.575], [4.604, 6.868, 19.487], [10.508, 8.657, 25.106], [5.263, 5.155, 25.103], [2.819, 8.658, 25.054], [8.191, 9.942, 16.414], [9.712, 6.836, 14.164], [9.356, 10.404, 24.673], [2.853, 6.908, 23.097], [0.325, 3.407, 23.284], [5.572, 10.407, 23.285], [1.76, 5.129, 21.279], [9.358, 3.406, 24.674], [5.656, 1.621, 19.611], [0.529, 1.737, 19.552], [5.259, 1.656, 25.105], [3.167, 3.405, 20.995], [8.066, 1.658, 25.038], [10.506, 1.656, 25.102], [0.573, 8.518, 19.621], [7.17, 6.924, 19.563], [8.069, 5.158, 25.051], [6.928, 8.699, 21.443], [6.689, 1.657, 23.573], [8.099, 3.414, 23.09], [8.153, 10.416, 21.045], [0.328, 6.908, 23.289], [10.51, 5.154, 25.104], [1.653, 1.641, 21.416], [1.442, 1.656, 23.58], [9.357, 6.904, 24.676], [1.69, 5.05, 17.657], [9.597, 5.123, 21.194], [6.692, 8.656, 23.572], [6.138, 5.015, 17.709], [3.191, 6.889, 20.994], [4.212, 1.651, 21.142], [4.303, 5.14, 21.284], [2.851, 3.403, 23.098], [8.526, 6.832, 21.01], [5.573, 3.407, 23.285], [8.499, 3.424, 21.022], [9.828, 3.524, 19.248], [4.759, 7.975, 15.938], [4.426, 10.416, 19.384], [2.116, 9.722, 14.14], [9.689, 1.918, 13.934], [0.906, 5.796, 15.649], [2.237, 7.629, 14.919], [8.706, 8.889, 14.268], [7.115, 3.345, 19.608], [5.928, 8.481, 17.749], [5.795, 2.004, 17.551], [4.19, 10.062, 15.122], [10.416, 5.21, 12.441], [1.545, 1.738, 14.271], [9.904, 4.121, 14.372], [9.466, 1.501, 20.812], [3.828, 5.98, 13.201], [2.076, 4.416, 13.994], [4.027, 4.08, 17.1], [8.091, 7.526, 17.519], [8.956, 5.489, 16.715], [1.985, 8.941, 11.229], [3.9, 2.73, 15.083], [5.796, 1.236, 15.41], [6.964, 7.482, 15.167], [8.089, 3.395, 17.5], [5.572, 1.682, 12.198], [7.545, 0.487, 13.386], [10.169, 8.98, 17.764], [7.573, 2.876, 15.271], [7.784, 5.256, 14.705]]}, "notes_on_the_results": {"known_limit": "Where our DFT code holds a lanthanide's 4f shell in the core, it uses pslibrary's PAW files with an added f projector. That projector was set by agreement with VASP, so a repeat in VASP isn't wholly independent. "}, "run_times": ["melt and quench of 2 cells with the learned potential PET-MAD, 64 runs (174 atoms): 2,315 to 6,805 s each on 4 vCPUs (AMD EPYC, Intel Xeon).", "r²SCAN relaxation in our DFT code, 128 runs (174 atoms): 188 to 1,014 s each on 16 vCPUs (AMD EPYC, Intel Xeon).", "HSE06 single point in our DFT code, 4 runs (174 atoms): 614 to 946 s each on 16 vCPUs (AMD EPYC, Intel Xeon)."]}